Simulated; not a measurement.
{"series": "Films of melt-quenched MoO3 between two crystals of Mo(110)", "what_changes": "the film's thickness", "about": "These values are gathered from the members' own records, and the series may have further members that aren't given here. A pair of members is compared in the methods that have both. The methods disagree on it if two put it in opposite orders, each by more than any stated margin, and it's otherwise too close to tell if one is within that margin. Signs are counted likewise. A percentage is null where the mean size is within the margin. Agreement between methods doesn't show that they're right.", "quantities": [{"quantity": "the specific resistance at 300 K, in fΩ m²", "methods_and_checks": ["Landauer transmission at zero bias between perfect leads, by plane-wave DFT, with every method on one structure. The value is 1/G − (1/G₁ + 1/G₂)/2, where G₁ and G₂ are the ballistic conductances of the two leads alone. Each quenched film is another random sample. In our first ten, a film's three samples spanned a median 19% in resistance, and 5% (but up to 42%) in rigid work. So a difference of that size between members may be chance, however well the methods agree on it. This method missed its lab check. On sharp joins of 27 pairs of elemental metals, the main method differed from the resistances measured in cold, mostly sputtered multilayers by a factor of 1.8 on average, with 16 too high, and several off by over threefold. A magnet counted by a quarter of the sum of its two spins' resistances. Without the 4 pairs that mix most in those samples the mean factor was 1.6. Where two pairs' measurements differ by over 75%, it ordered them rightly 83% of the time. Through a layer of h-BN it was many orders of magnitude under the one measurement, whose transferred sheet may not have been in clean contact. We found no usable measurement for a conducting liner, a residue or a compound's join."], "members": [{"member": "about 4 Å of melt-quenched MoO3", "note": "With only 6 heavy atoms, the film is too small to be called ordered or disordered. Of its 18 O atoms, the lower lead bonds to 9 and the upper to 9. So its formula is only what was put in, and its own metal has less O to itself than in bulk MoO3. Other samples, in r²SCAN: 3.15 (0.03 J/m² higher, and with moments of up to 0.6 μB) and 3.58 (0.04 J/m² higher, and with moments of up to 0.7 μB).", "r²SCAN": 4.04, "PBEsol": 3.53, "LAK": 4.49}, {"member": "about 7 Å of melt-quenched MoO3", "note": "With only 11 heavy atoms, the film is too small to be called ordered or disordered. Of its 33 O atoms, the lower lead bonds to 11 and the upper to 10. So its formula is only what was put in, and its own metal has less O to itself than in bulk MoO3. r²SCAN's resistance is with spin, and with moments of up to 1.3 μB at or near the film. Without spin the same structure has 5.03 fΩ m² (39% less). PBEsol and LDA kept moments too, so the value without spin needn't be the truer one. In PBEsol and LDA: some or all of the moments that the run started with faded. The largest moment between the leads is 1.3 μB in r²SCAN, 0.8 μB in PBEsol and 0.4 μB in LDA. Other samples, in r²SCAN: 17.2 (0.13 J/m² higher) and 16.3 (0.22 J/m² higher).", "r²SCAN": 8.19, "PBEsol": 5.95, "LDA": 4.38}], "agreement": {"margin": 0.02, "all methods": {"on_each_member's_sign": {"agree": 2, "disagree": 0}, "on_each_pair's_order": {"agree": 1, "disagree": 0}}, "PBEsol against r²SCAN": {"on_each_member's_sign": {"agree": 2, "disagree": 0}, "on_each_pair's_order": {"agree": 1, "disagree": 0}, "mean_difference": -1.37, "mean_absolute_difference_as_percent_of_the_mean_size": 22.5, "mean_absolute_difference_in_changes_between_members_as_percent_of_their_mean_size": 41.7}}}, {"quantity": "the least rigid work of separation that was found, in J/m²", "methods_and_checks": ["Plane-wave DFT, at 0 K, with the other methods as single points. Each quenched film is another random sample. In our first ten, a film's three samples spanned a median 19% in resistance, and 5% (but up to 42%) in rigid work. So a difference of that size between members may be chance, however well the methods agree on it. The stack is parted at the weakest rigid cut that was found, which may run through the film, along one of its faces or just inside a lead. The rigid work of separation leaves each half's atoms as they were. Works of adhesion missed our lab check, on 12 similar pairs, nearly all with Cu. Clean cells at 0 K differed from the measurements, most of which were made hot, by 99% of their size on average (10 too high)."], "members": [{"member": "about 4 Å of melt-quenched MoO3", "note": "With only 6 heavy atoms, the film is too small to be called ordered or disordered. Of its 18 O atoms, the lower lead bonds to 9 and the upper to 9. So its formula is only what was put in, and its own metal has less O to itself than in bulk MoO3. The cut leaves 10 O + 3 Mo of the film below it and 8 O + 3 Mo above. Other samples, in r²SCAN: 2.31 and 2.96.", "r²SCAN": 2.96, "PBEsol": 3.03, "RPBE": 2.1}, {"member": "about 7 Å of melt-quenched MoO3", "note": "With only 11 heavy atoms, the film is too small to be called ordered or disordered. Of its 33 O atoms, the lower lead bonds to 11 and the upper to 10. So its formula is only what was put in, and its own metal has less O to itself than in bulk MoO3. The cut leaves 7 O of the film below it and 26 O + 11 Mo above. Other samples, in r²SCAN: 2.62 and 2.14.", "r²SCAN": 2.8, "PBEsol": 2.77, "RPBE": 1.87}], "agreement": {"margin": 0.05, "all methods": {"on_each_member's_sign": {"agree": 2, "disagree": 0}, "on_each_pair's_order": {"agree": 1, "disagree": 0}}, "PBEsol against r²SCAN": {"on_each_member's_sign": {"agree": 2, "disagree": 0}, "on_each_pair's_order": {"agree": 1, "disagree": 0}, "mean_difference": 0.02, "mean_absolute_difference_as_percent_of_the_mean_size": 1.7, "mean_absolute_difference_in_changes_between_members_as_percent_of_their_mean_size": 62.5}, "RPBE against r²SCAN": {"on_each_member's_sign": {"agree": 2, "disagree": 0}, "on_each_pair's_order": {"agree": 1, "disagree": 0}, "mean_difference": -0.895, "mean_absolute_difference_as_percent_of_the_mean_size": 31.1, "mean_absolute_difference_in_changes_between_members_as_percent_of_their_mean_size": 43.7}}}]}